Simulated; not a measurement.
{"formula": "La2MoO6", "space_group": "P2_1/c", "property": "lattice thermal conductivity", "of": {"temperature_K": 600}, "method": {"name": "the phonons' Boltzmann equation with three-phonon, four-phonon and isotope scattering, and wave-like tunnelling between branches, on forces from r²SCAN", "program": "The DFT code, phono3py 4.13 and FourPhonon 1.3, with our own scripts for the force constants", "known_error": "In our tests near 300 K, some in PBEsol, crystals that were too anharmonic for this method or had imaginary modes came out at 0.3 to 4 times the measured value."}, "notes": ["The crystal is taken as perfectly ordered, and any mixing of its elements on one kind of site, as in a solid solution, would usually lower the conductivity, and greatly if their masses differ widely.", "Wavevectors q are in the reciprocal axes of the conventional cell.", "The remaining notes are on the crystal's structure and ground state.", "The gap in r²SCAN is typically 20 to 30% too narrow, by our tests."], "caution": "Some of these results are doubtful; see the notes after them.", "values": {"conductivity_W_per_m_K": null}, "structure": {"cell": {"a": 5.565, "b": 6.258, "c": 9.153, "beta": 122.11}, "sites": [["La", "4e", 0.2842, 0.0862, 0.7507], ["Mo", "2a", 0, 0, 0], ["O", "4e", 0.094, 0.059, 0.2286], ["O", "4e", 0.2082, 0.7357, 0.0747], ["O", "4e", 0.3372, 0.1481, 0.0482]], "relaxed_in": "r²SCAN", "starting_structure": "a calculated one from the Materials Project"}, "ground_state": {"method": "r²SCAN", "program": "dft", "energy_above_hull_meV_per_atom": 92, "magnetic_order": "none"}, "notes_on_the_results": {"notes": ["The conductivity isn't settled, since at 600 K the calculated widths of its phonons are on average 12.1% of their frequencies, and we trust this perturbation theory only up to 8%. The fitted force constants give no imaginary phonon.", "The solution itself came to 1.13 W/(m K), as a mean over directions. That and the figures below may be far off, and count as no values. In our tests, crystals that were too anharmonic mostly came out at 0.4 to 0.9 times their measured conductivities, but CuI at 4 times. The force constants were fitted to the forces in 78 randomly displaced supercells, with Born charges found by perturbation theory with r²SCAN.", "By direction, the solution came to 1.19 W/(m K) along a, 1.24 along b and 1.03 along c, and its principal values are 0.95, 1.19 and 1.24. The lowest lies 2° from the normal to a and b.", "The heat capacity is 2.59 MJ/(m³ K). In displacements as large as classical thermal motion's, the cubic forces are 22% of the harmonic ones. The strongest bonds set that figure, which says little of a loosely held atom. Over all the modes, most of which carry little heat, the phonons' widths are on average 12.1% of their frequencies. Four-phonon collisions make 15% of the scattering of those that carry the heat.", "Half of the heat is carried by phonons below 38 cm⁻¹, and nine tenths below 278, in a spectrum that reaches 755 and whose widest gap runs from 702 to 752. Half is carried by free paths of over 8.3 nm, in modes that hold 0.36% of the heat capacity. Half is carried by phonons that are faster than 2.2 km/s, and half by those that live longer than 2.9 ps. These medians follow whichever modes still carry the heat, so more scattering can raise them.", "By frequency, in steps of 50 cm⁻¹ from zero, the shares of the heat are 67, 13, 6, 3, 1, 1, 0, 3 and 2%, with 5% above 450. By branch, counted from the lowest at each wavevector, the first 6 carry 24, 22, 23, 5, 2 and 2%, and the other 48 together 23%.", "These are the 8 modes with the largest shares of the heat on this mesh of 405 wavevectors, each with its number of equivalent wavevectors, its frequency, speed and lifetime, and their joint share: branch 3 at q = (0, 1/9, 0), ×2, 31 cm⁻¹, 5.1 km/s, 14 ps, 7.4%; branch 3 at q = (1/9, 1/9, −1/5), ×4, 48 cm⁻¹, 4.4 km/s, 4.6 ps, 3.9%; branch 3 at q = (1/9, 0, −1/5), ×2, 36 cm⁻¹, 4.4 km/s, 6.1 ps, 3.2%; branch 2 at q = (1/9, 0, −1/5), ×2, 21 cm⁻¹, 2.5 km/s, 17 ps, 2.9%; branch 1 at q = (0, 1/9, 0), ×2, 16 cm⁻¹, 2.6 km/s, 21 ps, 2.8%; branch 1 at q = (1/9, 1/9, −1/5), ×4, 21 cm⁻¹, 2.4 km/s, 10 ps, 2.7%; branch 2 at q = (0, 1/9, 0), ×2, 17 cm⁻¹, 2.7 km/s, 17 ps, 2.5%; branch 2 at q = (1/9, 1/9, 0), ×4, 27 cm⁻¹, 2.5 km/s, 7.4 ps, 2.1%. The modes nearest Γ also stand for the longer waves that the mesh misses, so their shares, and those of the lowest frequencies, depend on the mesh. The four-phonon rates are sampled at random, so the lifetime and share of a mode that is scattered mostly that way can be far off.", "It would be 9% higher without four-phonon scattering, the same with one isotope of each element, and the same by relaxation times, which treat every collision as resisting the flow. Tunnelling between modes gives 52% of it, or 0.59 W/(m K), which is left out of the shares of the heat above. Our own correction for the longest sound waves, which phono3py's mesh samples poorly, gives 8% of the conductivity. In grains of 100 nm, whose walls scatter every phonon, it is 1.05 W/(m K), or 93% as much. That includes 0.59 W/(m K) of tunnelling, which was calculated again with the walls' scattering added to the modes' widths. Of the heat in those grains, tunnelling aside, half is carried below 43 cm⁻¹ and nine tenths below 366, and the lowest three branches carry 64%. With tunnelling, the conductivity within such a grain is 1.12 W/(m K) along a, 1.12 along b and 0.97 along c. Tunnelling isn't calculated again for the mean values without four-phonon scattering and with one isotope of each element, but is held at 0.59 W/(m K).", "By the fitted force constants, the lowest optical mode at Γ is 54 cm⁻¹, moving the atoms mostly along a, with 68% of its kinetic energy on La and 28% on Mo; and the lowest mode of the waves that double the cell, at q = (1/2, 1/2, 1/2), is 33 cm⁻¹, with 72% of its kinetic energy on La and 22% on Mo. Under 40 cm⁻¹ the fit can be off by tens of cm⁻¹, and can hide a weak instability. A mode can be low because its atoms are heavy, so these shares needn't show which atom is held most loosely.", "At 600 K its phonons are strongly damped. Heat then also shifts their frequencies, which is left out, and can change the value by a third or more.", "A separate calculation of its harmonic spectrum, by frozen waves, found no imaginary mode at its own wavevectors.", "The remaining notes are on the crystal's structure and ground state.", "The crystal lies 92 meV per atom above another structure of this formula, one from the Materials Project in space group I4_1/acd."]}, "run_times": {"this_property": ["Drawing of randomly displaced supercells: 2 s on 4 vCPUs (Intel Xeon).", "r²SCAN single point, 74 runs: from 7 s (90 atoms, 2 k-points) to 23 s (90 atoms, 2×2×2 k-mesh) on 16 vCPUs (AMD EPYC), summing to 15 min.", "r²SCAN single point, 8 runs (54 atoms): from 17 s (4 k-points) to 22 s (6 k-points) on 4 vCPUs (AMD EPYC), summing to 2.5 min.", "r²SCAN DFPT permittivity and Born charges with their ground state (18 atoms, 60 k-points, further k-points of its own for the field's response): 17 s on 16 vCPUs (AMD EPYC).", "phono3py and FourPhonon, phonon Boltzmann transport with three-phonon scattering and randomly sampled four-phonon processes, after a fit of force constants to given forces (18 atoms, 405 three-phonon q-points): 10 min on 16 vCPUs (Intel Xeon).", "Together these used 6.9 vCPU-hours."]}}